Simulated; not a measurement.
{"formula": "Ca2Cu4AlSi3", "space_group": "P-4m2", "property": "Bader charges", "method": {"name": "r²SCAN, with Bader's analysis of the density", "program": "our DFT code", "known_error": "In our tests on over 100 crystals, our DFT code's and VASP's mean charges of an element differed by 0.01 e in the median, and by about 0.3 e at most, in perchlorates, where our DFT code's match a calculation with all the electrons."}, "notes": ["Sites are numbered by element in the order of the structure's list, and are given only where an element's atoms differ by 0.05 e or more.", "A Bader charge is not an oxidation state: in a salt it's usually smaller, and in an alloy it also counts how the atoms share the space.", "Our own script averages the atoms' charges, and gives any maximum of the density on a bond between two like atoms of a non-metal or metalloid to those atoms.", "Electrons between the atoms, as in an electride, count as an atom's unless the density has a maximum there."], "structure": {"cell": {"a": 3.999, "c": 10.161}, "sites": [["Ca", "2g", 0, 0.5, 0.242], ["Cu", "1a", 0, 0, 0], ["Cu", "1b", 0.5, 0.5, 0], ["Cu", "2g", 0, 0.5, 0.6388], ["Al", "1c", 0.5, 0.5, 0.5], ["Si", "1d", 0, 0, 0.5], ["Si", "2g", 0, 0.5, 0.8719]], "relaxed_in": "r²SCAN", "starting_structure": "a calculated one from the Alexandria database"}, "values": {"mean_charges_e": {"Ca": 1.38, "Cu": -0.72, "Al": 1.48, "Si": -0.45}, "charges_of_unlike_sites_e": {"Cu1": -0.32, "Cu2": -0.32, "Cu3": -1.13, "Si1": -0.58, "Si2": -0.38}, "mean_basin_volumes_Å3": {"Ca": 13.0, "Cu": 17.2, "Al": 9.6, "Si": 19.4}}, "ground_state": {"method": "r²SCAN", "program": "our DFT code", "energy_above_hull_meV_per_atom": 25, "magnetic_order": "none"}, "run_times": {"this_property": ["Our DFT code, r²SCAN single point with Bader charges (10 atoms, 576 k-points): 45 s on 4 vCPUs (AMD EPYC)."]}}